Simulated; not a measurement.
{"formula": "Mg3PdGa2Al3", "space_group": "P-62m", "property": "relaxed structure and formation energy", "method": {"name": "r²SCAN", "program": "dft", "known_error": "On alloys and other crystals with few anions or none in our tests, it missed measured formation enthalpies by 0.05 eV per atom and volumes by 1.5% on average. Its competing phases and elements may have used any of our builds. Put on one zero, their energies agreed within 0.13 meV per atom in nine of ten, but about one magnetic run in fifty ended in another state."}, "notes": ["A learned potential took the relaxation's first steps, and DFT finished it. No distortion of lower symmetry was looked for, except any that an order of spins or orbitals brings, so the crystal may be unstable against one.", "The hull is built from a list of measured and predicted phases of these elements, in the same method. Most of those were relaxed by a learned potential and then loosely by DFT, which in a few left the potential's cell as it was.", "In our tests the cohesive energies of 22 transition metals missed by 0.4 eV per atom on average, and a compound carries its elements' errors in proportion.", "The states at the Fermi level are averaged over about 0.1 eV.", "Our list of phases has no other structure of this formula, so none was compared."], "structure": {"cell": {"a": 6.828, "c": 3.952}, "sites": [["Mg", "3f", 0.4011, 0, 0], ["Pd", "1a", 0, 0, 0], ["Ga", "2d", "1/3", "2/3", 0.5], ["Al", "3g", 0.7548, 0, 0.5]], "relaxed_in": "r²SCAN", "before_relaxation": {"source": "a guess, made by putting other elements into another crystal's structure, and relaxing or resizing it with learned potentials", "space_group": "P-62m", "cell": {"a": 6.792, "c": 3.991}, "sites": [["Mg", "3f", 0.4042, 0, 0], ["Pd", "1a", 0, 0, 0], ["Ga", "2d", "1/3", "2/3", 0.5], ["Al", "3g", 0.7565, 0, 0.5]]}}, "values": {"formation_energy_eV_per_atom": -0.328, "energy_above_hull_meV_per_atom": 0, "cohesive_energy_eV_per_atom": 3.18, "band_gap_eV": 0.0, "states_at_fermi_level_per_eV_per_atom": 0.39, "unenhanced_sommerfeld_coefficient_mJ_per_K2_per_mol_of_atoms": 0.91, "density_g_per_cm3": 4.16, "volume_Å3_per_atom": 17.73, "magnetic_order": "none", "dimensions_of_bonding": 3, "is_polar": false, "nearest_neighbours_Å": {"Pd–Al": 2.59, "Ga–Al": 2.63, "Mg–Pd": 2.74}, "neighbours": {"Mg": "1 Pd at 2.74 Å, 4 Ga at 2.87 Å and 6 Al (4 at 3.10 and 2 at 3.12 Å)", "Pd": "6 Al at 2.59 Å and 3 Mg at 2.74 Å", "Ga": "3 Al at 2.63 Å and 6 Mg at 2.87 Å", "Al": "2 Pd at 2.59 Å, 2 Ga at 2.63 Å, 2 Al at 2.90 Å and 6 Mg (4 at 3.10 and 2 at 3.12 Å)"}, "shortest_distances_of_other_pairs_Å": {"Mg–Mg": 3.61, "Ga–Ga": 3.94, "Pd–Pd": 3.95}, "lowest_mixture_of_other_formulas": [{"formula": "Mg2PdAl3", "space_group": "P6_3/mmc", "share_of_atoms": 0.41, "formation_energy_eV_per_atom": -0.408, "structure_is_from": "Alexandria"}, {"formula": "MgGa", "space_group": "Cmcm", "share_of_atoms": 0.393, "formation_energy_eV_per_atom": -0.173, "structure_is_by_analogy": true}, {"formula": "PdGaAl4", "space_group": "I4_1/amd", "share_of_atoms": 0.154, "formation_energy_eV_per_atom": -0.366, "structure_is_from": "Alexandria"}, {"formula": "Pd2Al3", "space_group": "P-3m1", "share_of_atoms": 0.043, "formation_energy_eV_per_atom": -0.804, "structure_is_from": "the Materials Project"}], "energy_above_that_mixture_meV_per_atom": -2}, "notes_on_the_results": {"notes": ["The formation energy is relative to hcp Mg, fcc Pd (ferromagnetic in r²SCAN, unlike the real metal; the moments lower that metal by about 10 meV per Pd atom), α-Ga and fcc Al.", "The relaxed crystal is itself among the listed phases, one built by analogy with a form of Mg₃PdAl₃Si₂.", "No moments survive from a start with parallel spins."]}, "run_times": {"relaxation_and_ground_state": ["The learned potential PET-MAD, first guess at the structure, which DFT may not use (9 atoms): 14 s on 4 vCPUs (AMD EPYC).", "r²SCAN single point, 4 runs (9 atoms): from 11 s (243 k-points, light settings) to 22 s (768 k-points) on 4 vCPUs (AMD EPYC), summing to 65 s.", "r²SCAN relaxation (9 atoms, 360 k-points, 8 steps): 35 s on 4 vCPUs (AMD EPYC).", "r²SCAN relaxation (9 atoms, 768 k-points, 12 steps): 23 s on 16 vCPUs (AMD EPYC).", "r²SCAN single point with band energies (9 atoms, 360 k-points, bands at 144 k-points): 9 s on 16 vCPUs (AMD EPYC).", "Together these used 16 vCPU-minutes."]}}